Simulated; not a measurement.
{"formula": "Sc4Te5S", "space_group": "C2/m", "property": "Seebeck coefficient against doping and temperature", "of": {"carriers": "holes"}, "method": {"name": "Boltzmann equation at a constant relaxation time, on HSE06's bands with spin–orbit coupling, as our own script fitted them to its levels and r²SCAN's", "program": "The DFT code and BoltzTraP2 26.3.1", "known_error": "In our tests on five undoped semimetals at 300 K, it had the wrong sign in two, and missed the measured coefficients by 8 to 79 μV/K, while it gave another, Fe₂VAl, a false gap of about 1 eV. In later tests with the DFT code on ScAs and WSi₂, whose bands overlap by over 1 eV, it had the right signs, and missed their small coefficients by up to 7 μV/K. Our only test on a doped crystal whose bands overlap by over 0.1 eV in r²SCAN was Cu₃SbSe₄, which is really a semiconductor, and there it missed measured coefficients by up to 370 μV/K."}, "notes": ["BoltzTraP2 interpolated the bands from 757 k-points that symmetry leaves distinct, and misses further points near the edges by about 7 meV.", "Each mass is that of one parabolic band with as many holes and the same conductivity or Seebeck coefficient. Those are of the holes alone, and count the undoped crystal's own among them.", "The values without an axis are for grains of all orientations side by side. In so low a symmetry the axes are the conductivity's principal ones, which are found anew at each doping and temperature.", "While one sign of carrier conducts, the coefficient depends on how the relaxation time changes with energy, and not on its length. The second set of values has scattering in proportion to the density of states, which in doped crystals missed measurements by more, nearly always falling short, and sometimes had the wrong sign. Among undoped semimetals it had the measured sign in CoSi, NbP, NbAs, TaAs and ScAs, but on r²SCAN's bands not in Fe₂VAl.", "Doping only moves the Fermi level in the static crystal's bands, which is crude at 10²¹ per cm³. Phonon drag and polarons are left out, and whether the crystal can be so doped or so heated isn't calculated."], "caution": "Some of these results are doubtful; see the notes after them.", "structure": {"cell": {"a": 17.528, "b": 3.977, "c": 8.124, "beta": 102.8}, "sites": [["Sc", "4i", 0.1618, 0, 0.5834], ["Sc", "4i", 0.4986, 0, 0.2582], ["Te", "2a", 0, 0, 0], ["Te", "4i", 0.3338, 0, 0.6741], ["Te", "4i", 0.3352, 0, 0.1658], ["S", "2c", 0, 0, 0.5]], "relaxed_in": "r²SCAN+rVV10", "starting_structure": "a calculated one from the Alexandria database"}, "values": {"seebeck_coefficient_microvolt_per_K": null}, "ground_state": {"method": "r²SCAN+rVV10", "program": "dft", "energy_above_hull_meV_per_atom": 108, "magnetic_order": "none"}, "notes_on_the_results": {"notes": ["The fit to HSE06's levels misses by more than our check allows. So the figures are only a guide, and aren't counted as this crystal's values.", "The bands are r²SCAN's, corrected by a fit to HSE06's own levels at 60 k-points. Near the edges the fit misses a point that is left out of it by about 42 meV, on average.", "The bands have an overlap of 0.41 eV, against an overlap of 0.61 eV in r²SCAN with spin–orbit coupling. A narrow gap or an overlap can change much with the method, and these results with it. HSE06 was made self-consistent on a thin k-mesh, which can widen a narrow gap by about 0.05 eV.", "Within 0.3 eV of their top, the valence bands have maxima at Γ (one valley), at a point near k = (0.04, 0, −0.29) (2 valleys, 0.02 eV lower), at the zone-boundary point k = (1, 0, −0.5) (one valley, 0.12 eV lower) and at a point near k = (0.02, 0.1, −0.04) (2 valleys, 0.13 eV lower). Here k is in the reciprocal axes of the conventional cell. Near the valence band's top the fit misses one of HSE06's own levels by 113 meV, so a valley there may be only the fit's, and the holes' masses and coefficients may be well off. Near the conduction band's bottom the fit misses one of HSE06's own levels by 34 meV. Valleys with a barrier of under 15 meV between them count as one.", "If the real crystal has a gap, even HSE06 may leave it too narrow or closed, since the structure was relaxed without one, which can move the bonds that set it.", "The undoped crystal's own electrons and holes change the coefficient by 10 μV/K or more up to 10²⁰ per cm³ at 300 K, up to 10²¹ at 600 K and up to 10²¹ at 900 K, and the second set's often at heavier doping and lower temperature too. Those values hang on the overlap, and on giving electrons and holes the same relaxation time.", "The undoped values hang on the overlap, and the coefficient above all on the assumption that electrons and holes have the same relaxation time. At 300, 600 and 900 K the two sets disagree even in its sign, so the bands alone don't settle it.", "The highest power factor is sought among the dopings of 10¹⁷ to 10²¹ per cm³ that give the coefficient the carriers' own sign, and leave the Fermi level within 0.5 eV of the overlap. At 300, 600 and 900 K its coefficient is under 100 μV/K in size, so the carriers' own conduction of heat would leave a poor thermoelectric."]}, "run_times": {"this_property": ["r²SCAN single point (10 atoms, 36 k-points): 10 s on 4 vCPUs (Intel Xeon Platinum 8175M).", "r²SCAN single point (10 atoms, 405 k-points): 7 s on 16 vCPUs (AMD EPYC).", "r²SCAN single point with band energies (10 atoms, 160 k-points, bands at 239 k-points): 30 s on 16 vCPUs (Intel Xeon).", "r²SCAN single point with band energies, 2 runs (10 atoms, 160 k-points): 26 s (bands at 11 k-points) and 31 s (bands at 21 k-points) on 4 vCPUs (Intel Xeon).", "r²SCAN+SOC single point with band energies, 15 runs (10 atoms, 192 k-points): from 20 s (bands at 6 k-points) to 2.7 min (bands at 92 k-points) on 16 vCPUs, summing to 12 min.", "Gaussian-process model of a hybrid's correction to the bands, 5 runs: 2 to 3 s each on 4 vCPUs (AMD EPYC), summing to 12 s.", "HSE06+SOC single point with band energies, 4 runs (10 atoms, 15 k-points, light settings): from 64 s to 6.1 min (both of those: bands at 12 k-points) on 16 vCPUs, summing to 10 min.", "BoltzTraP2, band interpolation and Boltzmann transport (10 atoms, 10 bands, 757 irreducible k-points): 39 s on 4 vCPUs (AMD EPYC).", "BoltzTraP2, band interpolation and search for valleys (10 atoms, 10 bands, 757 irreducible k-points): 31 s on 4 vCPUs (AMD EPYC).", "Together these used 6.3 vCPU-hours."]}}